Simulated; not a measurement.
{"property": "how strain changes a hop's barrier", "host": "wurtzite ZnO", "formula": "ZnO", "defect": "Cu on a site of Zn paired with a vacancy of Zn", "symbol": "Cu_Zn–v_Zn", "method": "Plane-wave PAW DFT, in a supercell of 140 sites with one k-point away from Γ, Gaussian smearing of 0.01 eV and no symmetry, at 0 K and without vibrations, dispersion or spin–orbit coupling. The starts are the lowest form and the highest saddle of the lowest path for long-range travel that a search with elastic bands had found in r²SCAN, without strain and with an older build. That path keeps the vacancy within 4.6 Å of the guest. r²SCAN relaxed the atoms to 0.005 eV/Å without strain, and to 0.01 at each strain of the series. The saddle, to twice those forces, came from a minimum-mode search that tested its curvature and order once but not its ends, and was mostly followed by relaxations across that mode and our own Newton steps along it. HSE06 and PBEsol each moved the atoms again, without strain. Each method has its own lattice and elastic constants, and its cutoff's middle is 570 eV in r²SCAN, 510 eV in HSE06 and 510 eV in PBEsol. Each relaxed cell was searched for lower electronic states, with an open shell's net spin held. A strained one starts from the unstrained structure and magnetic order, so another form may come lower under strain. Dipoles come from the stress less the perfect supercell's, averaged over the defect's own symmetry. Charged formation energies have Kumagai and Oba's correction, with r²SCAN's static permittivity and its slope in the strain. Their dipoles take the band edge's own slope, in place of the program's estimated offset. A barrier is a plain difference of energies.", "known_error": "This kind missed its check against measurements. The main methods missed five measured migration volumes, all small, by 93% of their mean size on average. Only one was in a host with a gap, germanium, where r²SCAN has the right sign but over twice the size. No saddle's anisotropy was checked. A migration volume can depend on the supercell's size, mostly in oxides and Ge. In r²SCAN a larger supercell changed 13 of 77 migration volumes by over 10% and 0.5 Å³, with a median of 19% among those. Ten of them were among the 32 in oxides, and two among the five in Ge.", "definitions": "Strain and stress are positive in tension. The conventional cell's a lies along x and its b in the plane of x and y, and tensors are listed as xx, yy, zz, yz, xz and xy. The elastic dipole is minus the formation energy's slope in the strain, with the atoms' chemical potentials fixed. The relaxation volume is that energy's slope in the pressure, where 1 Å³ is 6.24 meV/GPa. It's the crystal's change of volume at a fixed number of sites. An atom's listed neighbours are only its nearest, and may leave out bonds that are over about a tenth longer. So these volumes and the series leave out the new site that a vacancy's atom may take elsewhere, which its formation volume and enthalpy would include. A charged defect's values depend on where its electrons go, and have the Fermi level tied to the valence band's top unless they name the conduction band. Where a strain splits either edge, dipoles and slopes take its mean. The barrier is the saddle's energy over the lowest form's, which needn't lie beside it, and leaves out the defect's formation. The migration dipole is the saddle's less the mean over the lowest form's orientations, and a positive migration volume means that pressure raises the barrier. Under biaxial strain the crystal is a film on the named plane with a free face, and under uniaxial stress a bar along the named direction with free sides, both by linear elasticity. Slopes are for the printed orientation under each equivalent plane or direction. The series takes at each sign the one that lowers the energy most, as if the defect could turn, and does so for the form and the saddle separately, so it gives the easiest copy of this hop, which needn't be enough for long-range travel. The barrier's slopes hold only while a strain splits the lowest form's orientations by less than kT.", "notes": ["Another saddle on the path lay within 0.15 eV of this one, and could become the highest under strain.", "Another form lay within 0.15 eV of the lowest, and could fall below it under strain.", "Another path's top lay within 0.15 eV of this saddle, and could come lower under strain.", "This charge needn't be the stable one at a given Fermi level.", "Without strain, one such path runs only within one plane, or any equivalent one, and the search found none as low that spreads further.", "All the methods share a supercell and k-point that needn't have the host's symmetry. Where an unpaired electron has nearly equal orbitals to choose from, that can pick one or turn the dipole."], "host_crystal": {"space_group": "P6_3mc", "a_b_c_Å": {"r²SCAN": [3.236, 3.236, 5.211], "HSE06": [3.249, 3.249, 5.221], "PBEsol": [3.23, 3.23, 5.213]}, "volume_per_atom_Å3": {"r²SCAN": 11.81, "HSE06": 11.94, "PBEsol": 11.77}, "bulk_modulus_GPa": {"r²SCAN": 150, "HSE06": 145, "PBEsol": 145}, "elastic_constants_in_r²SCAN_GPa": {"C11": 210, "C12": 130, "C13": 113, "C33": 222, "C44": 38, "C66": 40}, "band_gap_eV": {"r²SCAN": 1.26, "HSE06": 2.52, "PBEsol": 0.72}, "gap_under_pressure_meV_per_GPa": {"r²SCAN": 10.3, "HSE06": 16.1, "PBEsol": 9.9}}, "lowest_form": {"charge": -2, "net_spin_μB": 1, "structure_in_r²SCAN": {"point_group_within_0.04_Å": "m", "in_words": "One Cu has 2 O at 1.82 to 1.92 Å and 2 O at 2.10 Å, and lies 0.28 Å from a site of Zn, which in the perfect crystal has 4 neighbours at a mean 1.97 Å. A site of Zn, which in the perfect crystal has 4 neighbours at a mean 1.97 Å, is empty, with 4 O at 2.15 to 2.34 Å from its middle. The host's other largest moves are O by 0.37 Å and O by 0.31 Å. The largest moments, in μB, are 0.66 on Cu and 0.14 on O.", "nearest_atoms_Å": ["Cu -0.72 0.42 -1.21", "O -1.21 0.71 0.52", "O 0.74 -0.43 -2.12", "O -0.85 2.35 -2.00", "O -2.46 -0.44 -2.00", "O 2.48 0.61 0.52", "O 0.71 -2.46 0.51", "O 0.71 -0.42 3.49"]}, "Bader_charges_and_volumes_in_r²SCAN": "Cu +1.13 e and 11.4 Å³; the perfect host's O -1.29 e and 13.1 Å³; the perfect host's Zn +1.29 e and 10.5 Å³", "elastic_dipole_eV": {"r²SCAN": [-0.8, -0.3, -0.2, 0.7, -1.2, 0.4], "HSE06": [1.5, 2.0, 2.1, 0.7, -1.2, 0.5], "PBEsol": [-1.1, -0.7, 0.0, 0.6, -1.0, 0.4]}, "relaxation_volume_Å3": {"r²SCAN": -0.5, "HSE06": 2.1, "PBEsol": -0.7}, "relaxation_volume_with_the_Fermi_level_at_the_conduction_band_Å3": {"r²SCAN": -3.8, "HSE06": -3.1, "PBEsol": -3.8}}, "saddle": {"charge": -2, "net_spin_μB": 1, "structure_in_r²SCAN": {"point_group_within_0.04_Å": "1", "in_words": "One Cu has 3 O at 1.89 to 1.93 Å, 1 O at 2.17 Å and 1 Zn at 2.68 Å, and lies 0.33 Å from a site of Zn, which in the perfect crystal has 4 neighbours at a mean 1.97 Å. One Zn lies between the sites, with 1 O at 1.86 Å, 3 O at 2.18 to 2.23 Å and 1 Cu at 2.68 Å. A site of Zn, which in the perfect crystal has 4 neighbours at a mean 1.97 Å, is empty, with 4 O at 1.90 to 2.13 Å from its middle. A site of Zn, which in the perfect crystal has 4 neighbours at a mean 1.97 Å, is empty, with 4 O at 1.99 to 2.14 Å from its middle. The largest moments, in μB, are 0.64 on Cu, 0.13 on O and 0.11 on O.", "nearest_atoms_Å": ["Cu -1.87 -1.15 -0.21", "Zn 0.37 0.23 0.31", "O 1.68 1.01 -0.75", "O -0.10 -1.70 -0.59", "O -3.51 -1.95 -0.72", "O -1.60 0.71 -0.63", "O -0.03 1.69 1.93", "O 1.43 -0.84 1.95", "O 3.31 -1.96 -0.71", "O -0.06 3.90 -0.71", "O -1.72 -1.00 1.95"]}, "Bader_charges_and_volumes_in_r²SCAN": "Cu +1.08 e and 10.7 Å³; Zn +1.34 e and 10.2 Å³", "elastic_dipole_eV": {"r²SCAN": [-3.7, -9.9, -4.0, -1.0, -1.1, 3.8], "HSE06": [-1.3, -6.8, -0.9, -0.9, -1.3, 4.3], "PBEsol": [-3.9, -10.1, -4.0, -1.1, -1.1, 3.5]}, "relaxation_volume_Å3": {"r²SCAN": -6.2, "HSE06": -3.3, "PBEsol": -6.6}, "relaxation_volume_with_the_Fermi_level_at_the_conduction_band_Å3": {"r²SCAN": -9.5, "HSE06": -8.5, "PBEsol": -9.8}}, "hop": {"largest_moves_between_its_ends": "Zn by (1.6, -2.8, 0.0) Å", "barrier_eV": {"r²SCAN": 1.1, "HSE06": 1.23, "PBEsol": 1.03}, "migration_dipole_eV": {"r²SCAN": [-3.2, -9.3, -3.8, -1.0, -1.1, 3.8], "HSE06": [-3.1, -8.6, -3.0, -0.9, -1.3, 4.3], "PBEsol": [-3.0, -9.2, -4.0, -1.1, -1.1, 3.5]}, "migration_volume_Å3": {"r²SCAN": -5.8, "HSE06": -5.4, "PBEsol": -6.0}, "slopes_of_the_barrier": {"meV_per_%_of_biaxial_strain": {"(0 0 1)": {"r²SCAN": 86, "HSE06": 88, "PBEsol": 82}}, "meV_per_%_of_strain_under_uniaxial_stress": {"[1 0 0]": {"r²SCAN": -23, "HSE06": -15, "PBEsol": -24}, "[1 1 0]": {"r²SCAN": -3, "HSE06": -8, "PBEsol": 0}, "[0 1 0]": {"r²SCAN": 94, "HSE06": 98, "PBEsol": 89}}}, "classical_rates_with_an_assumed_prefactor_of_1e13_per_s": {"at_400_°C": {"log10_of_hops_per_s": {"r²SCAN": 4.8, "HSE06": 3.8, "PBEsol": 5.3}, "factor_at_1_GPa_of_pressure": {"r²SCAN": 1.9, "HSE06": 1.8, "PBEsol": 1.9}, "range_of_the_methods_in_decades": 1.5}}}, "agreement_of_the_methods": "Each of the defect's volumes and slopes has 3 methods. Of the 9 that aren't close to zero, they differ on the sign of 2 (the volume of the lowest form and the uniaxial slope for the barrier on [1 1 0]), and their range is a median 19% of the largest size.", "series_in_r²SCAN": {"hydrostatic_pressure": {"volume_change_%": [-1.5, 0.0, 1.5], "pressure_GPa": [2.33, 0.0, -2.17], "lowest_form": {"mean_distance_from_Cu_to_its_2_nearest_O_Å": [1.858, 1.867, 1.876], "mean_distance_from_an_empty_site_of_Zn_to_its_neighbours_Å": [2.186, 2.234, 2.281]}, "saddle": {"mean_distance_from_Cu_to_its_3_nearest_O_Å": [1.9, 1.904, 1.908], "mean_distance_from_an_empty_site_of_Zn_to_its_neighbours_less_any_that_has_left_its_site_Å": [2.014, 2.04, 2.066]}, "barrier_eV": [1.012, 1.096, 1.174]}, "biaxial_strain_on_(0 0 1)": {"strain_%": [-2.0, -1.0, 0.0, 1.0, 2.0], "stress_GPa": [-4.6, -2.27, 0.0, 2.19, 4.27], "volume_change_per_unit_strain": 0.98, "lowest_form": {"mean_distance_from_Cu_to_its_2_nearest_O_Å": [1.856, 1.861, 1.867, 1.875, 1.883], "mean_distance_from_an_empty_site_of_Zn_to_its_neighbours_Å": [2.156, 2.194, 2.234, 2.278, 2.319]}, "saddle": {"mean_distance_from_Cu_to_its_3_nearest_O_Å": [1.898, 1.901, 1.904, 1.907, 1.913], "mean_distance_from_an_empty_site_of_Zn_to_its_neighbours_less_any_that_has_left_its_site_Å": [2.002, 2.021, 2.04, 2.061, 2.08]}, "barrier_eV": [0.937, 1.013, 1.096, 1.185, 1.279]}, "uniaxial_stress_along_[1 0 0]_unless_another_is_named": {"strain_%": [-1.0, 0.0, 1.0], "stress_GPa": [-1.21, 0.0, 1.18], "volume_change_per_unit_strain": 0.26, "lowest_form": {"direction": ["[1 0 0]", null, "[1 1 0]"], "mean_distance_from_Cu_to_its_2_nearest_O_Å": [1.865, 1.867, 1.869], "mean_distance_from_an_empty_site_of_Zn_to_its_neighbours_Å": [2.224, 2.234, 2.247]}, "saddle": {"direction": ["[0 1 0]", null, "[1 0 0]"], "mean_distance_from_Cu_to_its_3_nearest_O_Å": [1.902, 1.904, 1.904], "mean_distance_from_an_empty_site_of_Zn_to_its_neighbours_less_any_that_has_left_its_site_Å": [2.035, 2.04, 2.046]}, "barrier_eV": [1.008, 1.096, 1.079]}}, "run_times": ["r²SCAN relaxation and search for lower states of the perfect supercell, in the DFT code (140 atoms): 112 s on 8 vCPUs (AMD EPYC).", "r²SCAN relaxation and search for lower states, in the DFT code (139 atoms): 422 s on 8 vCPUs (AMD EPYC).", "r²SCAN relaxations and searches for lower states under strain of the perfect supercell, in the DFT code, 5 runs (140 atoms): 156 to 310 s each on 8 vCPUs (AMD EPYC).", "r²SCAN relaxations and searches for lower states under strain, in the DFT code (139 atoms): 1,983 s on 8 vCPUs (AMD EPYC).", "r²SCAN saddle search and search for lower states, in the DFT code (139 atoms): 1,735 s on 8 vCPUs (AMD EPYC).", "r²SCAN saddle searches and searches for lower states under strain, in the DFT code (139 atoms): 3,730 s on 8 vCPUs (Intel Xeon).", "HSE06 relaxation and search for lower states of the perfect supercell, in the DFT code (140 atoms): 24 s on one H200.", "HSE06 relaxation and search for lower states, in the DFT code (139 atoms): 41 s on one H200.", "HSE06 saddle search and search for lower states, in the DFT code (139 atoms): 196 s on one H200.", "PBEsol relaxation and search for lower states of the perfect supercell, in the DFT code (140 atoms): 54 s on 8 vCPUs (AMD EPYC).", "PBEsol relaxation and search for lower states, in the DFT code (139 atoms): 158 s on 8 vCPUs (AMD EPYC).", "PBEsol saddle search and search for lower states, in the DFT code (139 atoms): 156 s on 8 vCPUs (AMD EPYC)."]}